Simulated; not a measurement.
{"formula": "Ta2Se3", "space_group": "C2/m", "property": "band gap", "method": {"name": "HSE06, without phonons or spin–orbit coupling, but for the values that name the coupling", "program": "dft", "known_error": "In our tests HSE06 closed several narrow gaps, of up to 0.3 eV, and an optical one of 0.75 eV. A zero can also be false where the real crystal has a lower symmetry."}, "notes": ["The calculation keeps the crystal's symmetry, so it could miss a gap that needs orbitals or charges to order, or atoms to pair."], "caution": "The crystal's structure or ground state is in some doubt; see the notes after the results.", "values": {"band_gap_eV": 0.0, "band_gap_with_spin_orbit_eV": 0.0}, "structure": {"cell": {"a": 13.468, "b": 3.329, "c": 11.851, "beta": 123.22}, "sites": [["Ta", "4i", 0.086, 0, 0.1411], ["Ta", "4i", 0.2543, 0, 0.6066], ["Se", "4i", 0.0799, 0, 0.3533], ["Se", "4i", 0.3171, 0, 0.2886], ["Se", "4i", 0.3964, 0, 0.0271]], "relaxed_in": "r²SCAN+rVV10", "starting_structure": "a calculated one from the Alexandria database"}, "ground_state": {"method": "r²SCAN+rVV10", "program": "dft", "energy_above_hull_meV_per_atom": 18, "band_gap_eV": 0.0, "band_gap_with_spin_orbit_eV": 0.0, "magnetic_order": "none"}, "notes_on_the_results": {"notes": ["The valence and conduction bands overlap, by at least 0.17 eV.", "When HSE06 is made self-consistent with spin–orbit coupling, any gap is still under 0.05 eV.", "The remaining notes are on the crystal's structure and ground state.", "Another structure of this formula, one built by analogy with a form of Nb₂Te₃, in space group C2/m too but with its atoms arranged differently, lies 16 meV per atom below the crystal.", "Another structure of this formula, one from the Materials Project in space group P2_1/m, lies 11 meV per atom below the crystal."]}, "run_times": {"this_property": ["HSE06 single point with band energies (10 atoms, 108 k-points, bands at 9 k-points): 77 s on 16 vCPUs (AMD EPYC).", "HSE06 single point (10 atoms, 108 k-points): 2.8 min on 16 vCPUs (AMD EPYC).", "HSE06+SOC single point with band energies (10 atoms, 108 k-points, bands at 4 k-points): 5.4 min on 32 vCPUs (AMD EPYC).", "Together these used 4.0 vCPU-hours."]}}